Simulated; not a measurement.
{"formula": "Rb2USi4O12", "space_group": "P-1", "property": "relaxed structure and formation energy", "method": {"name": "r²SCAN", "program": "dft", "known_error": "On compounds of Pa to Cm in our tests, with or without rVV10, it missed over 50 measured formation enthalpies by 0.07 to 0.08 eV per atom and 147 volumes by 2.2% on average."}, "notes": ["The values with spin–orbit coupling rest on a further run, with no atom moved. All the others leave it out. With Pa to Cm we haven't tested the coupling's effect on the formation energy against measurement, and it can differ much between functionals and between programs.", "The hull is built from a list of measured and predicted phases of these elements, in the same method. Most of those were relaxed by a learned potential and then loosely by DFT, which in a few left the potential's cell as it was.", "In our tests the cohesive energies of Th to Cm missed by up to 1 eV per atom.", "A label such as Rb1 counts that element's sites, in the structure's order.", "The formation energy is relative to bcc Rb, α-U, diamond Si and O₂ molecules.", "Our list of phases has no other structure of this formula, so none was compared.", "Uranium has no stable isotope, so this crystal is radioactive.", "Where empty 5f levels set the gap, that in r²SCAN can be far narrower than a hybrid functional's, and we haven't tested it against measurement.", "With spin–orbit coupling a gap in r²SCAN is usually too narrow, so it needn't be nearer the real one than the gap without."], "structure": {"cell": {"a": 6.826, "b": 8.348, "c": 11.243, "alpha": 72.92, "beta": 88.63, "gamma": 77.51}, "sites": [["Rb", "2i", 0.1788, 0.2302, 0.3538], ["Rb", "2i", 0.199, 0.1859, 0.993], ["U", "2i", 0.3214, 0.7853, 0.8278], ["Si", "2i", 0.0327, 0.8211, 0.289], ["Si", "2i", 0.2995, 0.7442, 0.5174], ["Si", "2i", 0.3233, 0.3636, 0.6232], ["Si", "2i", 0.3819, 0.6313, 0.1689], ["O", "2i", 0.0536, 0.0083, 0.8208], ["O", "2i", 0.148, 0.2597, 0.6377], ["O", "2i", 0.1408, 0.6462, 0.8598], ["O", "2i", 0.1639, 0.8611, 0.3922], ["O", "2i", 0.1693, 0.6723, 0.2373], ["O", "2i", 0.2189, 0.5661, 0.5674], ["O", "2i", 0.2764, 0.8441, 0.6187], ["O", "2i", 0.3718, 0.758, 0.0299], ["O", "2i", 0.4266, 0.4309, 0.1788], ["O", "2i", 0.4423, 0.3277, 0.7532], ["O", "2i", 0.4675, 0.3058, 0.5193], ["O", "2i", 0.496, 0.0783, 0.2023]], "relaxed_in": "r²SCAN", "before_relaxation": {"source": "a measured one from the Crystallography Open Database", "space_group": "P-1", "cell": {"a": 6.844, "b": 8.314, "c": 11.273, "alpha": 72.79, "beta": 88.74, "gamma": 77.95}, "sites": [["Rb", "2i", 0.176, 0.2296, 0.3586], ["Rb", "2i", 0.1967, 0.1894, 0.9919], ["U", "2i", 0.3253, 0.7831, 0.8267], ["Si", "2i", 0.0333, 0.8241, 0.2869], ["Si", "2i", 0.3025, 0.7456, 0.5161], ["Si", "2i", 0.3246, 0.3614, 0.625], ["Si", "2i", 0.3807, 0.63, 0.1684], ["O", "2i", 0.055, 0.0016, 0.8196], ["O", "2i", 0.1472, 0.2618, 0.642], ["O", "2i", 0.151, 0.6381, 0.8595], ["O", "2i", 0.167, 0.8598, 0.3914], ["O", "2i", 0.169, 0.6783, 0.2331], ["O", "2i", 0.2256, 0.5637, 0.5633], ["O", "2i", 0.279, 0.8435, 0.6176], ["O", "2i", 0.375, 0.7552, 0.0262], ["O", "2i", 0.4185, 0.4291, 0.18], ["O", "2i", 0.445, 0.3272, 0.7538], ["O", "2i", 0.466, 0.2976, 0.5246], ["O", "2i", 0.496, 0.0764, 0.2041]]}}, "values": {"formation_energy_eV_per_atom": -2.999, "energy_above_hull_meV_per_atom": 0, "cohesive_energy_eV_per_atom": 6.14, "band_gap_eV": 2.87, "gap_is_direct": true, "least_direct_gap_eV": 2.87, "density_g_per_cm3": 3.97, "volume_Å3_per_atom": 15.72, "magnetic_order": "none", "formation_energy_with_spin_orbit_eV_per_atom": -3.008, "band_gap_with_spin_orbit_eV": 2.58, "least_direct_gap_with_spin_orbit_eV": 2.58, "dimensions_of_bonding": 3, "is_polar": false, "nearest_neighbours_Å": {"Si–O": 1.58, "U–O": 1.82, "Rb–O": 2.94}, "neighbours": {"Rb1": "13 O at 2.94 to 3.76 Å and 1 Si at 3.53 Å [1 more O at 4.24 Å]", "Rb2": "9 O at 2.94 to 3.63 Å and 1 Si at 3.60 Å [4 more O at 3.83 to 3.87 Å]", "U": "6 O (2 at 1.82 to 1.83 and 4 at 2.23 to 2.29 Å, the nearest two 179° apart) [UO₆ octahedron, uneven bonds, angles 86 to 96°]", "Si1, Si2, Si3 and Si4": "4 O at 1.58 to 1.65 Å [SiO₄ tetrahedron, angles 106 to 115°]", "O1 and O8": "1 Si at 1.59 to 1.60 Å, 1 U at 2.24 to 2.29 Å and 2 Rb at 3.00 to 3.41 Å", "O2, O4, O6, O10 and O11": "2 Si at 1.60 to 1.65 Å (135 to 154° apart) and 1 Rb at 3.01 to 3.27 Å", "O3": "1 U at 1.83 Å and 3 Rb (1 at 3.07, 1 at 3.14 and 1 at 3.63 Å)", "O5": "2 Si at 1.63 and 1.64 Å (141° apart) and 2 Rb at 3.41 and 3.52 Å", "O7": "1 Si at 1.58 Å, 1 U at 2.27 Å and 3 Rb (1 at 3.29 and 2 at 3.64 Å)", "O9": "1 Si at 1.60 Å, 1 U at 2.23 Å and 1 Rb at 2.94 Å", "O12": "1 U at 1.82 Å and 2 Rb at 2.94 and 3.02 Å"}, "shortest_distances_of_other_pairs_Å": {"Si–Si": 3.01, "U–Si": 3.54, "Rb–U": 3.93}, "lowest_mixture_of_other_formulas": [{"formula": "Rb2Si7O15", "space_group": "Cc", "share_of_atoms": 0.632, "formation_energy_eV_per_atom": -2.924, "structure_is_by_analogy": true}, {"formula": "Rb2U2O7", "space_group": "Imma", "share_of_atoms": 0.289, "formation_energy_eV_per_atom": -3.064, "structure_is_by_analogy": true}, {"formula": "SiO2", "space_group": "P3_221", "share_of_atoms": 0.079, "formation_energy_eV_per_atom": -3.021, "structure_is_from": "the Materials Project"}], "energy_above_that_mixture_meV_per_atom": -27}, "measured": ["Measured at an unlisted temperature: a = 6.844 Å, b = 8.314 Å, c = 11.273 Å, α = 72.79°, β = 88.74° and γ = 77.95° (Huang et al., Journal of Materials Chemistry, 2002; COD 7204531). The relaxed volume is 0.2% smaller. In the measured cell, the relaxed fractional coordinates put every atom within 0.09 Å of its measured place.", "Measured: volume 15.75 Å³/atom (293 K, diffraction)."], "notes_on_the_results": {"notes": ["DFT reaches this structure both by itself and after a learned potential has taken the relaxation's first steps. No distortion of lower symmetry was looked for, except any that an order of spins or orbitals brings, so the crystal may be unstable against one.", "Through its 6 O, U shares corners with 4 Si. Through their 4 O, Si1 and Si2 each share corners with 1 U and 3 Si (Si–O–Si 135 to 154°). Through its 4 O, Si3 shares corners with 4 Si (Si–O–Si 135 to 154°). Through its 4 O, Si4 shares corners with 2 U and 2 Si (Si–O–Si 141 to 149°). That count leaves out Rb.", "The Rb₂U₂O₇ in the mixture lies 12 meV per atom below a measured form, which is in space group P2_1/c (COD 1529012).", "The relaxed crystal is itself among the listed phases, one from the Materials Project, and the Materials Project or the COD lists a sample in its space group.", "No moments survive from a start with parallel spins.", "The band gap is direct, at a point near k = (0.3, 0.5, 0.5). The conduction bands are as low at the zone-boundary point k = (0, 0.5, 0.5), to within 0.01 eV. Here k is in the reciprocal axes of the conventional cell."]}, "run_times": {"relaxation_and_ground_state": ["The learned potential PET-OMat, first guess at the structure, which DFT may not use (38 atoms): 12 s on 4 vCPUs (Intel Xeon).", "r²SCAN single point, 3 runs (38 atoms): from 33 s (72 k-points) to 51 s (18 k-points, spin-polarised) on 16 vCPUs (AMD EPYC), summing to 2.1 min.", "r²SCAN single point (38 atoms, 12 k-points): 26 s on 4 vCPUs (AMD EPYC).", "r²SCAN relaxation, 2 runs (38 atoms): 67 s (12 k-points, 9 steps) and 1.9 min (18 k-points, 11 steps) on 16 vCPUs (AMD EPYC).", "r²SCAN single point with band energies, 2 runs (38 atoms, 18 k-points): 41 s (bands at 83 k-points) and 42 s (bands at 94 k-points) on 16 vCPUs (AMD EPYC).", "r²SCAN+SOC single point with band energies, 2 runs (38 atoms, 12 k-points): 3.5 min (bands at 16 k-points) and 49 min (with a search for the band edges over many further k-points) on 16 vCPUs (AMD EPYC).", "Together these used 16 vCPU-hours."]}}